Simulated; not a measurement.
{"formula": "CsRb2SiF7", "space_group": "P4/mbm", "property": "phonon spectrum", "method": {"name": "harmonic phonons by finite displacements in r²SCAN", "program": "The DFT code for the forces and phonopy 4.13 for the interpolation, with our own scripts for the force constants and sums", "known_error": "In our tests of r²SCAN on insulators without moments, the highest optical frequency at Γ, without any longitudinal shift, was typically 1.3% from the measured one (91 crystals) and the entropy at 298 K 1.2% (62), with nine in ten within about 6 and 4%, but one soft polar mode was 30% too low."}, "notes": ["The force constants are from frozen waves at 6 distinct wavevectors, on a superlattice that is at least 11 Å across.", "The LO–TO splitting is from Born charges and ε∞ found by perturbation theory with r²SCAN.", "The optical frequencies at Γ are without the shift of the longitudinal modes.", "The sums over the modes are given whether or not the crystal survives to each temperature, and leave out anharmonicity and thermal expansion.", "An instability between the calculated wavevectors could be missed, as could a weak one to a uniform strain.", "The Debye temperature is that of a Debye spectrum with the same mean frequency, and can lie far from the usual one, which rests on the sound waves.", "The dispersion's lines are in the reciprocal axes of the conventional cell, and run from Γ up to the wave that doubles the primitive cell. A point with * is interpolated, which is least sure for the lowest branches, and can make a real mode imaginary. At ζ = 0 the longitudinal modes have their shift for that direction.", "The remaining notes are on the crystal's structure and ground state.", "The gap of a halide in r²SCAN is typically 25 to 35% too narrow, by our tests."], "values": {"has_imaginary_modes": false, "highest_frequency_cm-1": 786, "optical_frequencies_at_gamma_cm-1": [52, 52, 54, 56, 64, 66, 66, 67, 68, 68, 77, 77, 79, 84, 84, 93, 96, 96, 96, 96, 98, 98, 105, 109, 113, 113, 119, 123, 123, 158, 158, 168, 168, 257, 258, 263, 263, 266, 272, 388, 390, 395, 395, 396, 404, 468, 468, 469, 469, 472, 472, 478, 479, 483, 498, 650, 650, 708, 708, 709, 709, 759, 759], "highest_longitudinal_frequency_at_gamma_cm-1": 781, "frequencies_at_zone_boundary_cm-1": {"M": [26, 26, 49, 49, 52, 52, 53, 53, 68, 68, 68, 68, 69, 69, 76, 76, 84, 84, 91, 91, 98, 98, 103, 103, 104, 104, 113, 113, 124, 124, 125, 125, 168, 168, 172, 172, 257, 257, 264, 264, 269, 269, 390, 390, 395, 395, 396, 396, 469, 469, 470, 470, 478, 478, 478, 478, 492, 492, 650, 650, 708, 708, 712, 712, 786, 786], "A": [34, 34, 56, 56, 59, 59, 67, 67, 69, 69, 73, 73, 77, 77, 77, 77, 88, 88, 96, 96, 102, 102, 104, 104, 104, 104, 110, 110, 113, 113, 124, 124, 163, 163, 211, 211, 258, 258, 263, 263, 272, 272, 385, 385, 395, 395, 399, 399, 469, 469, 475, 475, 483, 483, 485, 485, 485, 485, 649, 649, 701, 701, 738, 738, 761, 761], "X": [38, 38, 39, 39, 50, 50, 62, 62, 64, 64, 69, 69, 71, 71, 76, 76, 83, 83, 94, 94, 94, 94, 100, 100, 101, 101, 114, 114, 115, 115, 140, 140, 168, 168, 168, 168, 257, 257, 263, 263, 269, 269, 390, 390, 395, 395, 398, 398, 468, 468, 469, 469, 477, 477, 478, 478, 491, 491, 650, 650, 708, 708, 727, 727, 772, 772], "Z": [44, 44, 55, 55, 56, 57, 57, 57, 67, 67, 73, 77, 77, 78, 81, 89, 89, 89, 94, 94, 94, 96, 96, 96, 105, 105, 115, 115, 118, 121, 125, 125, 155, 155, 208, 225, 257, 258, 262, 262, 269, 274, 384, 389, 396, 399, 399, 404, 468, 468, 470, 470, 481, 482, 482, 486, 486, 494, 649, 650, 699, 699, 721, 749, 749, 772], "R": [47, 47, 52, 52, 56, 56, 59, 59, 69, 69, 73, 73, 78, 78, 86, 86, 91, 91, 93, 93, 96, 96, 99, 99, 105, 105, 110, 110, 113, 113, 140, 140, 150, 150, 213, 213, 258, 258, 262, 262, 272, 272, 386, 386, 398, 398, 400, 400, 468, 468, 471, 471, 477, 477, 487, 487, 491, 491, 649, 649, 706, 706, 741, 741, 751, 751]}, "dispersion_cm-1": {"(ζ, 0, 0)": {"ζ = 0": [0, 0, 0, 52, 54, 54, 56, 64, 66, 66, 67, 68, 68, 77, 79, 81, 84, 84, 93, 96, 96, 96, 98, 98, 100, 105, 109, 113, 116, 119, 123, 155, 158, 167, 168, 179, 257, 258, 263, 263, 266, 272, 388, 390, 395, 395, 396, 404, 468, 469, 469, 471, 472, 478, 479, 479, 483, 498, 650, 650, 708, 708, 709, 744, 759, 781], "ζ = 1/4*": [21, 21, 33, 49, 51, 52, 57, 63, 63, 65, 67, 69, 70, 75, 77, 83, 83, 87, 88, 95, 95, 97, 100, 100, 100, 103, 109, 114, 116, 118, 128, 151, 161, 168, 168, 175, 257, 258, 263, 263, 267, 271, 388, 390, 395, 395, 397, 402, 469, 469, 469, 469, 474, 478, 478, 479, 486, 496, 650, 650, 708, 708, 714, 739, 763, 778], "ζ = 1/2": [38, 38, 39, 39, 50, 50, 62, 62, 64, 64, 69, 69, 71, 71, 76, 76, 83, 83, 94, 94, 94, 94, 100, 100, 101, 101, 114, 114, 115, 115, 140, 140, 168, 168, 168, 168, 257, 257, 263, 263, 269, 269, 390, 390, 395, 395, 398, 398, 468, 468, 469, 469, 477, 477, 478, 478, 491, 491, 650, 650, 708, 708, 727, 727, 772, 772]}, "(ζ, ζ, 0)": {"ζ = 0": [0, 0, 0, 52, 54, 54, 56, 64, 66, 66, 67, 68, 68, 77, 79, 81, 84, 84, 93, 96, 96, 96, 98, 98, 100, 105, 109, 113, 116, 119, 123, 155, 158, 167, 168, 179, 257, 258, 263, 263, 266, 272, 388, 390, 395, 395, 396, 404, 468, 469, 469, 471, 472, 478, 479, 479, 483, 498, 650, 650, 708, 708, 709, 744, 759, 781], "ζ = 1/4*": [20, 29, 41, 48, 51, 53, 56, 59, 62, 65, 68, 68, 71, 72, 74, 83, 84, 86, 90, 94, 94, 97, 99, 99, 103, 105, 110, 114, 117, 122, 124, 146, 164, 168, 168, 175, 257, 258, 263, 263, 268, 271, 389, 390, 395, 395, 396, 400, 469, 469, 469, 470, 475, 478, 478, 479, 487, 495, 650, 650, 708, 708, 710, 731, 772, 782], "ζ = 1/2": [26, 26, 49, 49, 52, 52, 53, 53, 68, 68, 68, 68, 69, 69, 76, 76, 84, 84, 91, 91, 98, 98, 103, 103, 104, 104, 113, 113, 124, 124, 125, 125, 168, 168, 172, 172, 257, 257, 264, 264, 269, 269, 390, 390, 395, 395, 396, 396, 469, 469, 470, 470, 478, 478, 478, 478, 492, 492, 650, 650, 708, 708, 712, 712, 786, 786]}, "(0, 0, ζ)": {"ζ = 0": [0, 0, 0, 52, 52, 54, 56, 66, 66, 66, 67, 68, 68, 77, 77, 79, 84, 84, 93, 96, 96, 96, 96, 98, 98, 105, 109, 113, 113, 123, 123, 135, 158, 158, 168, 219, 257, 258, 263, 263, 266, 272, 388, 390, 395, 395, 396, 404, 468, 468, 469, 469, 472, 472, 478, 483, 486, 498, 650, 650, 708, 709, 709, 759, 759, 766], "ζ = 1/4*": [28, 28, 53, 54, 54, 57, 58, 61, 61, 71, 71, 73, 75, 77, 77, 86, 86, 86, 91, 91, 93, 96, 97, 100, 101, 101, 113, 113, 114, 124, 124, 132, 156, 156, 189, 221, 257, 258, 262, 262, 268, 273, 386, 390, 396, 397, 397, 404, 468, 468, 471, 471, 476, 476, 482, 482, 486, 496, 649, 650, 704, 704, 715, 754, 754, 769], "ζ = 1/2": [44, 44, 55, 55, 56, 57, 57, 57, 67, 67, 73, 77, 77, 78, 81, 89, 89, 89, 94, 94, 94, 96, 96, 96, 105, 105, 115, 115, 118, 121, 125, 125, 155, 155, 208, 225, 257, 258, 262, 262, 269, 274, 384, 389, 396, 399, 399, 404, 468, 468, 470, 470, 481, 482, 482, 486, 486, 494, 649, 650, 699, 699, 721, 749, 749, 772]}}, "density_of_states": {"bin_width_cm-1": 40, "percent_of_modes": [3, 20, 23, 5, 3, 1, 9, 0, 0, 9, 1, 9, 6, 0, 0, 0, 3, 4, 3, 2]}, "mean_frequency_cm-1": 270, "mean_frequency_by_element_cm-1": {"Cs": 64, "Rb": 83, "Si": 562, "F": 311}, "debye_temperature_of_the_mean_frequency_K": 517, "widest_gap_cm-1": 151, "branch_groups": [{"branches": 36, "range_cm-1": [0, 225], "kinetic_energy_percent": {"F": 47, "Rb": 33, "Cs": 17}}, {"branches": 6, "range_cm-1": [257, 274], "kinetic_energy_percent": {"F": 100}}, {"branches": 6, "range_cm-1": [384, 404], "kinetic_energy_percent": {"F": 100}}, {"branches": 10, "range_cm-1": [468, 498], "kinetic_energy_percent": {"F": 90, "Si": 10}}, {"branches": 2, "range_cm-1": [649, 650], "kinetic_energy_percent": {"F": 100}}, {"branches": 6, "range_cm-1": [699, 786], "kinetic_energy_percent": {"Si": 63, "F": 37}}], "zero_point_energy_meV_per_atom": 50.2, "vibrational_free_energy_meV_per_atom": {"50 K": 49, "100 K": 45, "200 K": 26, "298 K": -1, "600 K": -123, "1000 K": -342}, "vibrational_entropy_J_per_K_mol_atoms": {"50 K": 5.0, "100 K": 12.2, "200 K": 22.8, "298 K": 30.5, "600 K": 46.2, "1000 K": 58.5}, "isochoric_heat_capacity_J_per_K_mol_atoms": {"50 K": 8.0, "100 K": 12.8, "200 K": 17.9, "298 K": 20.7, "600 K": 23.6, "1000 K": 24.4}, "isochoric_specific_heat_at_298_K_J_per_g_K": 0.49, "mean_on_site_force_constant_N_per_m": {"Cs": 38, "Rb": 38, "Si": 630, "F": 151}, "rms_displacement_along_one_axis_at_298_K_Å": {"Cs": 0.146, "Rb": 0.134, "Si": 0.107, "F": 0.152}, "rms_displacement_along_one_axis_at_0_K_Å": {"Cs": 0.048, "Rb": 0.052, "Si": 0.047, "F": 0.071}, "rms_displacement_by_axis_at_298_K_Å": {"Cs": {"c": 0.128, "perpendicular to c": 0.154}, "Rb": {"c": 0.124, "perpendicular to c": 0.139}, "Si": {"c": 0.102, "perpendicular to c": 0.109}, "F": {"c": 0.144, "perpendicular to c": 0.156}}}, "structure": {"cell": {"a": 8.031, "c": 5.859}, "sites": [["Cs", "2a", 0, 0, 0], ["Rb", "4h", 0.1935, 0.6935, 0.5], ["Si", "2d", 0, 0.5, 0], ["F", "2b", 0, 0, 0.5], ["F", "4g", 0.1488, 0.6488, 0], ["F", "8k", 0.3948, 0.8948, 0.2068]], "relaxed_in": "r²SCAN", "starting_structure": "a measured one from the Crystallography Open Database"}, "ground_state": {"method": "r²SCAN", "program": "dft", "energy_above_hull_meV_per_atom": 0, "magnetic_order": "none"}, "notes_on_the_results": {"notes": ["The zone's boundary is listed only where a wave doubles the cell. The softest mode there has 65% of its kinetic energy on Cs, 24% on F and 11% on Rb, and moves the atoms mostly perpendicular to c. Cs moves furthest."]}, "run_times": {"this_property": ["r²SCAN single point, 15 runs (22 atoms, 32 k-points): 14 to 23 s each on 4 vCPUs (AMD EPYC), summing to 5.3 min.", "r²SCAN single point, 38 runs (44 atoms, 16 k-points): 13 to 22 s each on 16 vCPUs (AMD EPYC), summing to 11 min.", "r²SCAN DFPT permittivity and Born charges with their ground state (22 atoms, 24 k-points, further k-points of its own for the field's response): 14 s on 16 vCPUs (AMD EPYC).", "phonopy, phonon spectrum and thermal properties from given force constants (22 atoms): 3 s on 4 vCPUs (AMD EPYC).", "phonopy, phonon density of states from given force constants (22 atoms): 2 s on 4 vCPUs (AMD EPYC).", "phonopy, phonon dispersion from given force constants (22 atoms): 1 s on 4 vCPUs (AMD EPYC).", "Together these used 3.4 vCPU-hours."]}}